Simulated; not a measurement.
{"formula": "Zn3(AsO4)2·4H2O", "space_group": "P-1", "property": "lattice thermal conductivity", "of": {"temperature_K": 300}, "method": {"name": "the phonons' Boltzmann equation with three-phonon, four-phonon and isotope scattering, and wave-like tunnelling between branches, on forces from r²SCAN", "program": "The DFT code, and phono3py 4.13, with our own scripts for the force constants, the four-phonon rates and the isotopes' scattering", "known_error": "In our test of r²SCAN near 300 K on 44 crystals that are bonded in three dimensions, it lay typically 13% above single crystals' measured values and 50% above polycrystals', and one in ten was off by a factor of 2. None of those was a metal or a magnet, or held hydrogen. Our first tests had four-phonon rates from the quartic constants alone. With this record's method, on r²SCAN's or r²SCAN+rVV10's forces from the DFT code, 68 crystals' conductivities near 300 K lay a median of 12% above their measured values, and missed them by a factor of 1.3 on average. Most of those have no molecular ion."}, "notes": ["The crystal is taken as perfectly ordered, and any mixing of its elements on one kind of site, as in a solid solution, would usually lower the conductivity, and greatly if their masses differ widely.", "The conductivity is a mean over directions, for the perfect lattice as it is at 0 K, whether or not that survives to this temperature.", "The force constants were fitted to the forces in 142 randomly displaced supercells, with Born charges found by perturbation theory with r²SCAN.", "The strongest bonds set the cubic forces' share, which says little of a loosely held atom.", "The carriers' medians are weighted by the heat that each mode carries, and that of the free path needn't be the product of the other two. These medians follow whichever modes still carry the heat, so more scattering can raise them.", "Branches are counted from the lowest at each wavevector.", "The phonons' mesh has 245 wavevectors, and a listed mode's share of the heat is that of all its equivalent wavevectors together. The modes nearest Γ also stand for the longer waves that the mesh misses, so their shares, and those of the lowest frequencies, depend on the mesh.", "Tunnelling between branches is in the conductivity, and is left out of the shares of the heat and of the medians.", "Hydrogen's zero-point motion is large, and its effect on the force constants is left out. In our test, r²SCAN gave LiH 1.5 times its measured conductivity, and NaH 3 times a pressed pellet's.", "An element's sites are numbered in the order in which the structure lists them.", "Wavevectors q are in the reciprocal axes of the conventional cell.", "The remaining notes are on the crystal's structure and ground state.", "The gap in r²SCAN is typically 20 to 30% too narrow, by our tests."], "values": {"conductivity_W_per_m_K": 3.3, "conductivity_by_axis_W_per_m_K": {"a": 2.8, "b": 4.1, "c": 3.1}, "principal_conductivities_W_per_m_K": [2.6, 3.0, 4.3], "isotopically_pure_conductivity_W_per_m_K": 3.3, "conductivity_in_100_nm_grains_W_per_m_K": 2.5, "conductivity_by_axis_within_one_100_nm_grain_W_per_m_K": {"a": 2.0, "b": 3.1, "c": 2.4}, "frequency_below_which_heat_is_carried_in_100_nm_grains_cm-1": {"50%": 56, "90%": 147}, "percent_of_heat_by_the_lowest_three_branches_in_100_nm_grains": 74, "lattice_thermal_diffusivity_mm2_per_s": 1.3, "isochoric_heat_capacity_MJ_per_m3_K": 2.52, "heat_carriers": {"median_free_path_nm": 29, "median_speed_km_per_s": 2.3, "median_lifetime_ps": 10, "percent_of_heat_capacity_that_carries_half_the_heat": 0.79}, "frequency_below_which_heat_is_carried_cm-1": {"50%": 50, "90%": 124}, "percent_of_heat_by_frequency_cm-1": {"0 to 20": 9, "20 to 40": 21, "40 to 60": 35, "60 to 80": 14, "80 to 100": 6, "100 to 120": 4, "120 to 140": 2, "140 to 160": 2, "160 to 180": 2, "over 180": 4}, "percent_of_heat_by_branch": {"1": 30, "2": 29, "3": 22, "4": 3, "5": 2, "6": 1, "7 to 75": 13}, "modes_that_carry_the_most_heat": [{"branch": 1, "at": "q = (0, 1/7, 0)", "equivalent_wavevectors": 2, "frequency_cm-1": 18, "speed_km_per_s": 2.3, "lifetime_ps": 89, "percent_of_heat": 3.7}, {"branch": 3, "at": "q = (0, 1/7, 0)", "equivalent_wavevectors": 2, "frequency_cm-1": 43, "speed_km_per_s": 4.9, "lifetime_ps": 16, "percent_of_heat": 3.0}, {"branch": 2, "at": "q = (1/7, 0, 0)", "equivalent_wavevectors": 2, "frequency_cm-1": 21, "speed_km_per_s": 2.5, "lifetime_ps": 51, "percent_of_heat": 2.9}, {"branch": 1, "at": "q = (1/7, 0, 0)", "equivalent_wavevectors": 2, "frequency_cm-1": 18, "speed_km_per_s": 2.1, "lifetime_ps": 66, "percent_of_heat": 2.5}, {"branch": 2, "at": "q = (0, 0, 1/5)", "equivalent_wavevectors": 2, "frequency_cm-1": 23, "speed_km_per_s": 2.6, "lifetime_ps": 42, "percent_of_heat": 2.5}, {"branch": 3, "at": "q = (1/7, 0, 0)", "equivalent_wavevectors": 2, "frequency_cm-1": 40, "speed_km_per_s": 4.6, "lifetime_ps": 13, "percent_of_heat": 2.5}, {"branch": 3, "at": "q = (0, 0, 1/5)", "equivalent_wavevectors": 2, "frequency_cm-1": 49, "speed_km_per_s": 5.2, "lifetime_ps": 9.6, "percent_of_heat": 2.3}, {"branch": 3, "at": "q = (1/7, −1/7, 0)", "equivalent_wavevectors": 2, "frequency_cm-1": 56, "speed_km_per_s": 4.7, "lifetime_ps": 11, "percent_of_heat": 1.8}], "heat_capacity_weighted_anharmonic_linewidth_percent_of_frequency": 3.6, "cubic_forces_at_classical_thermal_displacements_percent_of_harmonic": 19, "four_phonon_percent_of_heat_carrying_phonons_scattering": 9, "tunnelling_percent_of_conductivity": 12}, "structure": {"cell": {"a": 5.412, "b": 5.945, "c": 7.604, "alpha": 92.82, "beta": 94.98, "gamma": 90.96}, "sites": [["Zn", "1a", 0, 0, 0], ["Zn", "2i", 0.3133, 0.2407, 0.3979], ["H", "2i", 0.2462, 0.3949, 0.0312], ["H", "2i", 0.2481, 0.7692, 0.7734], ["H", "2i", 0.264, 0.3005, 0.8342], ["H", "2i", 0.3972, 0.7716, 0.9605], ["As", "2i", 0.164, 0.7391, 0.3696], ["O", "2i", 0.1395, 0.3052, 0.6065], ["O", "2i", 0.1894, 0.9732, 0.2486], ["O", "2i", 0.2291, 0.7617, 0.901], ["O", "2i", 0.2778, 0.5147, 0.2622], ["O", "2i", 0.2747, 0.2587, 0.9583], ["O", "2i", 0.33, 0.8031, 0.5645]], "relaxed_in": "r²SCAN", "starting_structure": "a calculated one from the Materials Project"}, "ground_state": {"method": "r²SCAN", "program": "dft", "energy_above_hull_meV_per_atom": 0, "magnetic_order": "none"}, "notes_on_the_results": {"notes": ["The isotopes' scattering is by Tamura's formula, with each atom's density of modes from our own sum over 13,333 wavevectors, in place of phono3py's widths.", "The four-phonon rates are our own sum of the golden rule. Beside the quartic constants, their amplitude has the cubic ones in second order, which cancel much of the quartic term where stiff bonds swing.", "Resonances, which the three-phonon rates already count, are subtracted from the four-phonon ones, and a rate that then falls below zero is set to zero.", "The direction of the lowest principal value lies 25° from a.", "The conductivity would be 9% higher without four-phonon scattering, and unchanged in the relaxation-time approximation.", "Our own correction for the longest sound waves, which phono3py's mesh samples poorly, gives 16% of the conductivity.", "The grains' walls are taken to scatter every phonon. The conductivity in grains includes 0.38 W/(m K) of tunnelling, which was calculated again with the walls' scattering added to the modes' widths. The values by axis within one grain include tunnelling.", "Tunnelling isn't calculated again for the mean values without four-phonon scattering and with one isotope of each element, but is held at 0.38 W/(m K).", "By the fitted force constants, the lowest optical mode at Γ is 74 cm⁻¹, moving the atoms mostly along b, with 57% of its kinetic energy on Zn (57% on Zn2), 23% on As and 20% on O; and the lowest mode of the waves that double the cell, at q = (0, 0, 1/2), is 38 cm⁻¹, moving the atoms mostly along b, with 38% of its kinetic energy on Zn (38% on Zn2), 33% on As and 29% on O. Under 40 cm⁻¹ the fit can be off by tens of cm⁻¹, and can hide a weak instability. A mode can be low because its atoms are heavy, so these shares needn't show which atom is held most loosely.", "A separate calculation of its harmonic spectrum, by frozen waves, found no imaginary mode at its own wavevectors."]}, "run_times": {"this_property": ["Drawing of randomly displaced supercells: 5 s on 4 vCPUs (AMD EPYC).", "r²SCAN single point, 130 runs: from 5 s (75 atoms, 6 k-points) to 19 s (125 atoms, 2×2×2 k-mesh) on 16 vCPUs, summing to 24 min.", "r²SCAN single point, 16 runs: from 11 s to 25 s (both of those: 75 atoms, 4 k-points) on 4 vCPUs (AMD EPYC), summing to 4.5 min.", "r²SCAN DFPT permittivity and Born charges with their ground state (25 atoms, 40 k-points, further k-points of its own for the field's response): 19 s on 16 vCPUs (AMD EPYC).", "phono3py and our own script, phonon Boltzmann transport with three-phonon scattering and randomly sampled four-phonon processes, after a fit of force constants to given forces (25 atoms, 245 three-phonon q-points): 40 min on 16 vCPUs (AMD EPYC).", "Together these used 17 vCPU-hours."]}}